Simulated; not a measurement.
{"formula": "NaScP2S6", "space_group": "Fdd2", "property": "lattice thermal conductivity", "of": {"temperature_K": 600}, "method": {"name": "the phonons' Boltzmann equation with three-phonon, four-phonon and isotope scattering, and wave-like tunnelling between branches, on forces from r²SCAN", "program": "The DFT code, phono3py 4.13 and FourPhonon 1.3, with our own scripts for the force constants", "known_error": "In our test of r²SCAN near 300 K on 7 crystals with such strongly damped phonons, it was typically a factor of 1.4 from the measured value, and mostly too low."}, "notes": ["The crystal is taken as perfectly ordered, and any mixing of its elements on one kind of site, as in a solid solution, would usually lower the conductivity, and greatly if their masses differ widely.", "The conductivity is a mean over directions, for the perfect lattice as it is at 0 K, whether or not that survives to this temperature.", "The force constants were fitted to the forces in 70 randomly displaced supercells, with Born charges found by perturbation theory with r²SCAN.", "The strongest bonds set the cubic forces' share, which says little of a loosely held atom.", "The carriers' medians are weighted by the heat that each mode carries, and that of the free path needn't be the product of the other two. These medians follow whichever modes still carry the heat, so more scattering can raise them.", "The carriers' speed along a direction is only its part that way, and the figures that name no direction are of the mean.", "Branches are counted from the lowest at each wavevector.", "The phonons' mesh has 300 wavevectors, and a listed mode's share of the heat is that of all its equivalent wavevectors together. The modes nearest Γ also stand for the longer waves that the mesh misses, so their shares, and those of the lowest frequencies, depend on the mesh. The four-phonon rates are sampled at random, so the lifetime and share of a mode that is scattered mostly that way can be far off.", "Tunnelling between branches is in the conductivity, and is left out of the shares of the heat and of the medians.", "An element's sites are numbered in the order in which the structure lists them.", "Wavevectors q are in the reciprocal axes of the conventional cell.", "The remaining notes are on the crystal's structure and ground state.", "The gap in r²SCAN is typically 20 to 30% too narrow, by our tests."], "caution": "Some of these results are doubtful; see the notes after them.", "values": {"conductivity_W_per_m_K": 0.72, "conductivity_by_axis_W_per_m_K": {"a": 0.46, "b": 0.73, "c": 0.98}, "isotopically_pure_conductivity_W_per_m_K": 0.72, "conductivity_in_100_nm_grains_W_per_m_K": 0.67, "conductivity_by_axis_within_one_100_nm_grain_W_per_m_K": {"a": 0.43, "b": 0.67, "c": 0.9}, "frequency_below_which_heat_is_carried_in_100_nm_grains_cm-1": {"50%": 40, "90%": 105}, "percent_of_heat_by_the_lowest_three_branches_in_100_nm_grains": 67, "lattice_thermal_diffusivity_mm2_per_s": 0.46, "isochoric_heat_capacity_MJ_per_m3_K": 1.56, "heat_carriers": {"median_free_path_nm": 7.5, "median_speed_km_per_s": 2.1, "median_lifetime_ps": 3.4, "percent_of_heat_capacity_that_carries_half_the_heat": 0.74}, "heat_carriers_along_the_best_direction": {"median_speed_km_per_s": 1.9, "median_lifetime_ps": 3.4, "percent_of_heat_capacity_that_carries_half_the_heat": 0.36}, "heat_carriers_along_the_worst_direction": {"median_speed_km_per_s": 1.3, "median_lifetime_ps": 3.4, "percent_of_heat_capacity_that_carries_half_the_heat": 0.37}, "frequency_below_which_heat_is_carried_cm-1": {"50%": 35, "90%": 98}, "percent_of_heat_by_frequency_cm-1": {"0 to 25": 27, "25 to 50": 38, "50 to 75": 19, "75 to 100": 8, "100 to 125": 2, "125 to 150": 1, "150 to 175": 0, "175 to 200": 1, "200 to 225": 1, "225 to 250": 2, "over 250": 4}, "percent_of_heat_by_branch": {"1": 17, "2": 25, "3": 27, "4": 5, "5": 6, "6": 2, "7 to 60": 17}, "modes_that_carry_the_most_heat": [{"branch": 3, "at": "q = (0, 0, 1/3)", "equivalent_wavevectors": 2, "frequency_cm-1": 27, "speed_km_per_s": 5.2, "lifetime_ps": 12, "percent_of_heat": 5.2}, {"branch": 3, "at": "q = (0, 1/5, 1/3)", "equivalent_wavevectors": 4, "frequency_cm-1": 35, "speed_km_per_s": 4.4, "lifetime_ps": 5.6, "percent_of_heat": 3.7}, {"branch": 3, "at": "q = (1/5, 1/5, 1/3)", "equivalent_wavevectors": 8, "frequency_cm-1": 40, "speed_km_per_s": 3.7, "lifetime_ps": 3.4, "percent_of_heat": 3.5}, {"branch": 3, "at": "q = (1/5, 0, 1/3)", "equivalent_wavevectors": 4, "frequency_cm-1": 32, "speed_km_per_s": 4.0, "lifetime_ps": 3.9, "percent_of_heat": 2.8}, {"branch": 2, "at": "q = (0, 1/5, 0)", "equivalent_wavevectors": 2, "frequency_cm-1": 15, "speed_km_per_s": 2.6, "lifetime_ps": 20, "percent_of_heat": 2.7}, {"branch": 2, "at": "q = (0, 0, 1/3)", "equivalent_wavevectors": 2, "frequency_cm-1": 12, "speed_km_per_s": 2.3, "lifetime_ps": 29, "percent_of_heat": 2.5}, {"branch": 1, "at": "q = (1/5, 0, 1/3)", "equivalent_wavevectors": 4, "frequency_cm-1": 18, "speed_km_per_s": 1.9, "lifetime_ps": 14, "percent_of_heat": 2.3}, {"branch": 2, "at": "q = (1/5, 0, 1/3)", "equivalent_wavevectors": 4, "frequency_cm-1": 23, "speed_km_per_s": 2.4, "lifetime_ps": 8.4, "percent_of_heat": 2.2}], "heat_capacity_weighted_anharmonic_linewidth_percent_of_frequency": 6.9, "cubic_forces_at_classical_thermal_displacements_percent_of_harmonic": 23, "four_phonon_percent_of_heat_carrying_phonons_scattering": 20, "tunnelling_percent_of_conductivity": 42}, "structure": {"cell": {"a": 8.277, "b": 11.262, "c": 21.775}, "sites": [["Na", "8a", 0, 0, 0], ["Sc", "8a", 0, 0, 0.3351], ["P", "16b", 0.1093, 0.4421, 0.6731], ["S", "16b", -0.0024, 0.2712, 0.8489], ["S", "16b", 0.0259, 0.2356, 0.5026], ["S", "16b", 0.0258, 0.2733, 0.667]], "relaxed_in": "r²SCAN", "starting_structure": "a calculated one from the Open Quantum Materials Database"}, "ground_state": {"method": "r²SCAN", "program": "dft", "energy_above_hull_meV_per_atom": 0, "magnetic_order": "none"}, "notes_on_the_results": {"notes": ["The conductivity would be 15% higher without four-phonon scattering, and 4% higher in the relaxation-time approximation.", "Our own correction for the longest sound waves, which phono3py's mesh samples poorly, gives 8% of the conductivity.", "The grains' walls are taken to scatter every phonon. The conductivity in grains includes 0.31 W/(m K) of tunnelling, which was calculated again with the walls' scattering added to the modes' widths. The values by axis within one grain include tunnelling.", "Tunnelling isn't calculated again for the mean values without four-phonon scattering and with one isotope of each element, but is held at 0.31 W/(m K).", "By the fitted force constants, the lowest optical mode at Γ is 51 cm⁻¹, with 74% of its kinetic energy on S (36% on S3 and 25% on S1) and 19% on P; and the lowest mode of the waves that double the cell, at the zone-boundary point q = (0, 0, 1), is 24 cm⁻¹, with 63% of its kinetic energy on S (23% on S3 and 20% on S2), 17% on P and 12% on Sc. Under 40 cm⁻¹ the fit can be off by tens of cm⁻¹, and can hide a weak instability. A mode can be low because its atoms are heavy, so these shares needn't show which atom is held most loosely.", "At 600 K its phonons are strongly damped. Heat then also shifts their frequencies, which is left out, and can change the value by a third or more.", "A separate calculation of its harmonic spectrum, by frozen waves, found no imaginary mode at its own wavevectors."]}, "run_times": {"this_property": ["Drawing of randomly displaced supercells: 1 s on 4 vCPUs (AMD EPYC).", "r²SCAN single point, 74 runs: from 7 s (60 atoms, 4 k-points) to 33 s (100 atoms, 2×2×2 k-mesh) on 16 vCPUs, summing to 20 min.", "r²SCAN DFPT permittivity and Born charges with their ground state (20 atoms, 24 k-points, further k-points of its own for the field's response): 21 s on 16 vCPUs (AMD EPYC).", "phono3py and FourPhonon, phonon Boltzmann transport with three-phonon scattering and randomly sampled four-phonon processes, after a fit of force constants to given forces (20 atoms, 300 three-phonon q-points): 3.7 min on 16 vCPUs (Intel Xeon).", "Together these used 6.5 vCPU-hours."]}}